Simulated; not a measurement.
{"formula": "ErCo4B4", "space_group": "P4_2/nmc", "property": "plasma frequency and Fermi velocity", "method": {"name": "r²SCAN", "program": "Our DFT code and BoltzTraP2 26.3.1", "known_error": "In our tests on 28 metals, its plasma frequencies missed the measured ones by 13% in the median and were mostly too high, most of all in the magnets Fe and FeSn, at 1.7 and 2.6 times the measured."}, "notes": ["BoltzTraP2 interpolated the bands from 13506 irreducible k-points. The sums over the Fermi surface are at 300 K, without spin–orbit coupling. The plasma frequency is Drude's, unscreened. All electrons are taken to have one mean free path λ, which isn't calculated. Correlations that make electrons heavier are left out.", "These are the figures of the magnetic order that is given, and can change much with that order.", "The remaining notes are on the crystal's structure and ground state.", "Er is calculated as trivalent, with its 4f electrons held in the core, so their moment and levels are left out. Its PAW file is pslibrary's, regenerated with an added f projector that was set by agreement with VASP.", "r²SCAN can give a metal moments that are too large, or that the real one lacks, and can choose the wrong order."], "caution": "The crystal's structure or ground state is in some doubt; see the notes after the results.", "values": {"plasma_frequency_eV": 2.11, "rms_fermi_velocity_1e5_m_per_s": 2.15, "resistivity_times_mean_free_path_1e-16_ohm_m2": 27.3, "lowest_plasma_frequency_eV": 1.31, "highest_plasma_frequency_eV": 2.41, "resistivity_times_mean_free_path_along_best_axis_1e-16_ohm_m2": 21.9, "resistivity_times_mean_free_path_along_worst_axis_1e-16_ohm_m2": 54.3}, "structure": {"origin_choice": 2, "cell": {"a": 4.975, "c": 6.894}, "sites": [["Er", "2a", 0.75, 0.25, 0.75], ["Co", "8g", 0.25, 0.5043, 0.615], ["B", "8g", 0.25, 0.0742, 0.9098]], "relaxed_in": "r²SCAN", "starting_structure": "a calculated one from the Materials Project"}, "ground_state": {"method": "r²SCAN", "program": "our DFT code", "energy_above_hull_meV_per_atom": 0, "magnetic_order_without_4f_moments": "antiferromagnetic", "kind_of_order_is_decided_in_this_method": false}, "notes_on_the_results": {"notes": ["The plasma frequency is 2.41 eV in the ab plane and 1.31 along c, with a root mean square of 2.11. On their own k-mesh, these sums have 0.35 states per eV and atom at the Fermi level.", "The resistivity times λ is 21.9 × 10⁻¹⁶ Ω m² in the ab plane and 54.3 along c, with a harmonic mean of 27.3.", "The remaining notes are on the crystal's structure and ground state.", "The magnetic order is undecided, since the lowest states are too close to rank with confidence.", "In its magnetic order, a distortion shifts atoms by up to 0.01 Å, which is averaged out in the structure that is given."]}, "run_times": {"this_property": ["Our DFT code, r²SCAN single point with band energies, 103 runs (36 atoms, 256 k-points, spin-polarised): from 74 s (bands at 39 k-points) to 4.2 min (bands at 256 k-points) on 16 vCPUs (AMD EPYC), summing to 5.0 h.", "BoltzTraP2, band interpolation and Boltzmann transport, 5 runs (36 atoms): from 5 s (20 bands, 39 irreducible k-points) to 27 s (22 bands, 2,112 irreducible k-points) on 4 vCPUs, summing to 51 s.", "BoltzTraP2, band interpolation and Boltzmann transport, 2 runs (36 atoms, 22 bands): 2.9 min (6,410 irreducible k-points) and 11 min (13,506 irreducible k-points) on 32 vCPUs (AMD EPYC).", "Together these used 87 vCPU-hours."]}}